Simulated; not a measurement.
{"formula": "CsIn2NpBr6", "space_group": "R3", "property": "magnetic ground state among collinear orders", "method": {"name": "r²SCAN+rVV10", "program": "dft", "known_error": "On compounds of Ce, Yb and the actinides in our tests, it told rightly whether a magnet has a net moment or is an antiferromagnet in 29 of 41, and gave moments to 30 of 43 that have no magnetic order."}, "notes": ["The moments are spins alone, and a site's is that within a sphere whose radius is about 0.4 of its atom's shortest bond.", "The values with spin–orbit coupling rest on a further run, with no atom moved and the spins started along c. All the others leave it out. A small change in an actinide's spin doesn't show that the coupling matters little.", "A partly filled 5f shell has several states in r²SCAN, and a calculation can end in one that is up to 0.1 eV per atom above the lowest, with another gap and another ranking of the magnetic orders.", "The moments on neptunium are the spins alone, without the orbital moment, which opposes the spin and is usually as large or larger. The real moments on neptunium, and their order, may be quite different, or they may vanish.", "r²SCAN puts the filled 5f levels of neptunium too high and the empty ones too low, so the real gap may be much wider than r²SCAN's, as it was by 1.5 to 2 eV in our tests of three dioxides."], "caution": "Some of these results are doubtful; see the notes after them.", "structure": {"cell": {"a": 8.374, "c": 19.125}, "sites": [["Cs", "3a", 0, 0, 0], ["In", "3a", 0, 0, 0.2379], ["In", "3a", 0, 0, 0.7628], ["Np", "3a", 0, 0, 0.5432], ["Br", "9b", 0.0717, 0.3443, 0.1341], ["Br", "9b", 0.1024, 0.7151, 0.3134]], "relaxed_in": "r²SCAN+rVV10", "starting_structure": "a calculated one from the Alexandria database"}, "values": {"magnetic_order": "ferromagnetic", "kind_of_order_is_decided_in_this_method": false, "net_moment_μB_per_formula_unit": 4.0, "magnetisation_T": 0.12, "site_moments_μB": {"Np": 3.75}, "with_spin_orbit": {"sizes_of_spin_moments_μB": {"Np": 3.62}, "net_spin_moment_μB_per_formula_unit": 3.88}, "without_it_on_the_same_k_points": {"sizes_of_spin_moments_μB": {"Np": 3.75}, "net_spin_moment_μB_per_formula_unit": 4.0}, "list_of_orders": [{"order": "spins opposed in 1/3 of the Np–Np pairs at 8.00 Å", "energy_meV_per_magnetic_atom": -0.5}, {"order": "spins opposed in all of the Np–Np pairs at 8.00 Å", "energy_meV_per_magnetic_atom": -0.4}, {"order": "spins opposed in 2/3 of the Np–Np pairs at 8.00 Å", "energy_meV_per_magnetic_atom": -0.2}, {"order": "parallel spins", "energy_meV_per_magnetic_atom": 0}]}, "ground_state": {"method": "r²SCAN+rVV10", "program": "dft", "energy_above_hull_meV_per_atom": 80}, "notes_on_the_results": {"notes": ["By their coarse meshes of k-points, the list's energies can be several meV off.", "The crystal's relaxation moved far from the starting structure.", "The magnetic order is undecided, since the lowest states are too close to rank with confidence. One of them has opposed spins and no net moment, and the values are for another. The spins lie 8.0 Å or more apart and hardly couple, so they would be paramagnetic at all but the lowest temperatures.", "This is the lowest state found from eight collinear starts. The list's distances and energies, per Np, are from rougher runs with fewer k-points, on the structure relaxed from parallel spins. With the full k-points, and relaxed only where that promised a gain, the best other state lies 0.1 meV per Np higher."]}}